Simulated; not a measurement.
{"series": "Knocking the modifier's own atom off bare Ru(0001), along the normal (6 in the cell, or 7.9 per nm²)", "what_changes": "the modifier, and with it the site", "about": "These values are gathered from the members' own records, and the series may have further members that aren't given here. A pair of members is compared in the methods that have both. The methods disagree on it if two put it in opposite orders, each by more than any stated margin, and it's otherwise too close to tell if one is within that margin. Signs are counted likewise. A percentage is null where the mean size is within the margin. Agreement between methods doesn't show that they're right.", "quantities": [{"quantity": "the least kick that takes it off, in eV", "methods_and_checks": ["Molecular dynamics in r²SCAN in VASP, on few k-points, with each threshold found to within 3%. Where surfaces are compared, each has one site, chosen for its few bonds to the host, and beside a foreign atom if any is. It needn't be the easiest site. A group's atoms all get the same velocity, and the threshold for a recoil of just one of them could be quite different. A sample was searched again in other functionals. Three thresholds in r²SCAN were checked against electron-beam damage. A threshold's largest part is the energy to free an atom, which was checked by 24 elements' cohesive energies, without zero-point or spin–orbit terms. In r²SCAN those are a mean of 0.36 eV (6%) off, and the differences between elements 0.51 eV (25%), of which 94% have the right sign. The three thresholds meet the marks that were set beforehand, but those differences miss theirs, of 20%, so a comparison between elemental solids is rough."], "members": [{"member": "added Cl: Cl from atom 62, with 3 bonds to Ru", "r²SCAN": 3.34}, {"member": "added O: O from atom 36, with 3 bonds to Ru", "r²SCAN": 5.65}]}, {"quantity": "the frozen removal energy, in eV", "methods_and_checks": ["In VASP, on few k-points. The energy to take the kicked atoms far away with every atom frozen, theirs and the slab's, as single points on the r²SCAN structure. The slab and the free atoms are each neutral, and each the lowest that a few starting spins led to. The other methods start from r²SCAN's electronic states, and only rVV10 has long-range dispersion. Nothing relaxes, so it's more than a desorption energy. It can't be measured."], "members": [{"member": "added Cl: Cl from atom 62, with 3 bonds to Ru", "r²SCAN": 3.22, "r²SCAN+rVV10": 3.45, "PBEsol": 3.56, "RPBE": 2.69}, {"member": "added O: O from atom 36, with 3 bonds to Ru", "r²SCAN": 5.48, "r²SCAN+rVV10": 5.62, "PBEsol": 6.22, "RPBE": 5.04}], "agreement": {"margin": 0.1, "all methods": {"on_each_member's_sign": {"agree": 2, "disagree": 0}, "on_each_pair's_order": {"agree": 1, "disagree": 0}}, "r²SCAN+rVV10 against r²SCAN": {"on_each_member's_sign": {"agree": 2, "disagree": 0}, "on_each_pair's_order": {"agree": 1, "disagree": 0}, "mean_difference": 0.185, "mean_absolute_difference_as_percent_of_the_mean_size": 4.3, "mean_absolute_difference_in_changes_between_members_as_percent_of_their_mean_size": 4.0}, "PBEsol against r²SCAN": {"on_each_member's_sign": {"agree": 2, "disagree": 0}, "on_each_pair's_order": {"agree": 1, "disagree": 0}, "mean_difference": 0.54, "mean_absolute_difference_as_percent_of_the_mean_size": 12.4, "mean_absolute_difference_in_changes_between_members_as_percent_of_their_mean_size": 17.7}, "RPBE against r²SCAN": {"on_each_member's_sign": {"agree": 2, "disagree": 0}, "on_each_pair's_order": {"agree": 1, "disagree": 0}, "mean_difference": -0.485, "mean_absolute_difference_as_percent_of_the_mean_size": 11.1, "mean_absolute_difference_in_changes_between_members_as_percent_of_their_mean_size": 4.0}}}]}